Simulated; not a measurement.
{"formula": "Sr3AuZn3", "space_group": "C2/m", "property": "orbital make-up of the electronic states", "method": {"name": "r²SCAN, with Löwdin's projections of the states", "program": "our DFT code", "known_error": "In our tests on 61 crystals, our DFT code and VASP agreed within 0.05 eV on a centre and 1 point on a share nine times in ten, but another choice of orbitals often changes a share by 10 to 60% of itself, and typically moves a centre by 0.1 eV, or by 0.3 for an early metal's d and 0.7 for a metal's p."}, "notes": ["Our DFT code projects the states on free atoms' orbitals, made orthogonal by Löwdin's method, and our own script averages over energy, so counts and shares are approximate.", "A shell's centre is the mean energy of the middle 80% of its filled states, over all its element's atoms, and its marks are the means around their 10% and 90% points. Its count includes its share of the bonds, so a formally empty shell has one too.", "In our tests against measurement (in arXiv:1505.05245 and arXiv:2007.11150), r²SCAN put the d states of Zn and Cd 1.6 to 3.2 eV too high.", "Energies are from the Fermi level, and states are counted down to −12 eV, or −17 for Zn 3d. A shell may have gaps between its marks, so its centre is a mean and needn't be a level. Weight in a distant band can pull a mark far out, and the centre too.", "Densities of states are of both spins, and are converged to about 5%, except beside narrow peaks and in dips. Those at the Fermi level are averaged over about 0.1 eV, so beside a steep edge they take in its tail.", "The empty d shell of Sr is projected on for the shares, and not for the counts.", "The d shell of Sr is wide enough to take in part of the neighbours' states, so its weight at the Fermi level can be too high.", "These states are calculated without spin–orbit coupling, which would split Au 5d."], "caution": "Some of these results are doubtful; see the notes after them.", "structure": {"cell": {"a": 11.672, "b": 4.51, "c": 16.116, "beta": 109.71}, "sites": [["Sr", "4i", 0.0418, 0, 0.2703], ["Sr", "4i", 0.1777, 0, 0.5758], ["Sr", "4i", 0.3177, 0, 0.9002], ["Au", "4i", 0.3991, 0, 0.1247], ["Zn", "4i", 0.0527, 0, 0.9424], ["Zn", "4i", 0.3381, 0, 0.2701], ["Zn", "4i", 0.4792, 0, 0.5771]], "relaxed_in": "r²SCAN", "starting_structure": "a calculated one from the Alexandria database"}, "values": {"filled_shells": {"Au 5d": {"electrons_per_atom": 9.8, "centre_eV": -4.78, "lower_mark_eV": -5.6, "upper_mark_eV": -4.3}, "Zn 3d": {"electrons_per_atom": 10.0, "centre_eV": -7.41, "lower_mark_eV": -7.7, "upper_mark_eV": -7.1}}, "states_at_the_fermi_level_per_eV_per_atom": 0.69, "mean_states_per_eV_per_atom_in_ranges_from_the_fermi_level": {"−1.5 to 0 eV": 0.46, "−0.3 to 0 eV": 0.65, "0 to 0.3 eV": 0.75, "0 to 1.5 eV": 0.76}, "shares_at_the_fermi_level_percent": {"Sr 4d": 52, "Au 5d": 1, "the rest": 47}, "states_at_the_fermi_level_per_eV_per_atom_of_its_element": {"Sr 4d": 0.84, "Au 5d": 0.048, "Zn 3d": 0.005}}, "ground_state": {"method": "r²SCAN", "program": "our DFT code", "energy_above_hull_meV_per_atom": 30, "magnetic_order": "none"}, "notes_on_the_results": {"notes": ["Within 1.5 eV of the Fermi level the density of states, per eV and atom and averaged over about 0.1 eV, is highest (0.94) at +0.75 eV. Within 1.5 eV of the Fermi level it is lowest (0.31) at −1.45 eV.", "The rest of the states lies in shells that aren't named, such as most elements' outer s, or in no orbital, as between the atoms. At the Fermi level it is so large that the named shells are a poor description. Most metals' empty p shells aren't projected on, so their neighbours' counts and shares take in part of that weight."]}, "run_times": {"this_property": ["Our DFT code, r²SCAN single point with density of states, 2 runs (14 atoms, 9×9×9 k-mesh, 16×16×16 k-mesh for the density of states): 4.8 to 5.3 min each on 16 vCPUs (AMD EPYC).", "Of these, the runs added for the analysis of the shells (methods run: r²SCAN) used 86 vCPU-minutes.", "Of these, the runs added for the analysis of the Fermi level (methods run: r²SCAN) used 77 vCPU-minutes.", "A calculation may also rest on runs that weren't added for it."]}}